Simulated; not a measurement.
{"formula": "Cu4HfSe4", "space_group": "I-42m", "property": "Raman spectrum", "method": {"name": "harmonic modes at Γ, from force constants, Born charges and Raman tensors by perturbation theory in r²SCAN, with Placzek's formula for a powder's areas at 532 nm and 300 K, off resonance", "program": "The DFT code, with our own scripts for the modes, their symmetries and their areas", "known_error": "In our tests on 40 insulators, half of 110 measured Raman lines were met within 1.4%, and nine in ten within 7%; the line of largest area was the one that is measured strongest in 8 of 10 crystals (whose spectra we took from memory), and no efficiency was set against a measured one."}, "notes": ["Strongest means of largest area. Widths aren't calculated, and a narrow line may stand taller.", "Only a few kinds of bond are examined in naming a mode's motion, so it may also stretch others.", "Copper's filled 3d levels lie too high in r²SCAN, which often makes the gap far too narrow, so the electrons' response may be several times too large.", "Stability away from Γ wasn't calculated.", "The values leave out spin–orbit coupling.", "The remaining notes are on the crystal's structure and ground state.", "r²SCAN puts Cu's and Ag's filled d levels too high, so such a compound's gap is typically 0.6 to 1.1 eV too narrow, and can close."], "caution": "Some of these results are doubtful; see the notes after them.", "structure": {"cell": {"a": 5.704, "c": 11.436}, "sites": [["Cu", "4c", 0, 0.5, 0], ["Cu", "4e", 0, 0, 0.2449], ["Hf", "2a", 0, 0, 0], ["Se", "8i", 0.2446, 0.2446, 0.3729]], "relaxed_in": "r²SCAN", "starting_structure": "a calculated one from the Alexandria database"}, "values": {"lines_allowed_by_symmetry": 15, "strongest_line_cm-1": 251, "strongest_line_percent_of_area": 41, "strongest_line_efficiency_1e-9_per_cm_per_sr": 4300, "total_efficiency_1e-9_per_cm_per_sr": 10000, "lines": [{"frequency_cm-1": 65, "symmetry": "E", "area_percent_of_strongest": 2, "kinetic_energy_and_motion": "Cu 61%, Se 38%"}, {"frequency_cm-1": 98, "symmetry": "E", "area_percent_of_strongest": 34, "kinetic_energy_and_motion": "Cu 88%"}, {"frequency_cm-1": 101, "symmetry": "B2", "area_percent_of_strongest": 2, "kinetic_energy_and_motion": "Cu 49%, Hf 35%, Se 16%"}, {"frequency_cm-1": 104, "symmetry": "E", "area_percent_of_strongest": 14, "kinetic_energy_and_motion": "Cu 47%, Hf 40%"}, {"frequency_cm-1": 112, "symmetry": "A1", "area_percent_of_strongest": 5, "kinetic_energy_and_motion": "Cu 69%, Se 31%"}, {"frequency_cm-1": 135, "symmetry": "E", "area_percent_of_strongest": 13, "kinetic_energy_and_motion": "Cu 61%, Se 31%"}, {"frequency_cm-1": 145, "symmetry": "B1", "area_percent_of_strongest": 10, "kinetic_energy_and_motion": "Se 100%"}, {"frequency_cm-1": 148, "symmetry": "B2", "area_percent_of_strongest": 5, "kinetic_energy_and_motion": "Cu 55%, Se 34%"}, {"frequency_cm-1": 158, "symmetry": "B2", "area_percent_of_strongest": 12, "kinetic_energy_and_motion": "Cu 59%, Se 39%; stretches Cu–Se"}, {"frequency_cm-1": 159, "symmetry": "E", "area_percent_of_strongest": 15, "kinetic_energy_and_motion": "Cu 55%, Se 45%; stretches Cu–Se"}, {"frequency_cm-1": 161, "symmetry": "E", "area_percent_of_strongest": 4, "kinetic_energy_and_motion": "Se 52%, Cu 47%; stretches Cu–Se"}, {"frequency_cm-1": 165, "symmetry": "A1", "area_percent_of_strongest": 8, "kinetic_energy_and_motion": "Se 75%, Cu 25%; stretches Cu–Se"}, {"frequency_cm-1": 251, "symmetry": "A1", "area_percent_of_strongest": 100, "kinetic_energy_and_motion": "Se 94%; stretches Cu–Se and Hf–Se"}, {"frequency_cm-1": 265, "symmetry": "E", "area_percent_of_strongest": 14, "kinetic_energy_and_motion": "Se 67%, Hf 27%; stretches Hf–Se and Cu–Se"}, {"frequency_cm-1": 265, "symmetry": "B2", "area_percent_of_strongest": 6, "kinetic_energy_and_motion": "Se 69%, Hf 28%; stretches Hf–Se"}], "optical_modes_by_where_symmetry_allows_them": {"Raman": "3A1 + B1", "Raman and infrared": "4B2 + 7E", "neither Raman nor infrared": "2A2"}, "mean_electronic_permittivity": 8.2}, "ground_state": {"method": "r²SCAN", "program": "dft", "energy_above_hull_meV_per_atom": 48, "magnetic_order": "none"}, "notes_on_the_results": {"notes": ["In the vibration at 251 cm⁻¹, with the largest move of an atom taken as 0.1 Å, the first-order changes of length include −0.06 to +0.12 Å for Cu–Se (2.46 to 2.49 Å long, and changing most at 2.46) and −0.10 Å for Hf–Se (2.52 Å long).", "For the three strongest lines, the sites with at least 15% of the kinetic energy are: Se (94%) in the A1 line at 251 cm⁻¹; Cu2 (76%) in the E line at 98 cm⁻¹; Cu1 (50%) and Se (45%) in the E line at 159 cm⁻¹. An element's sites are numbered in the structure's order.", "With a least direct gap of only 1.54 eV in r²SCAN, the Raman strengths are rough, and in our test a gap of 1.2 eV gave ZnO the wrong strongest line. They grow fast as a gap narrows, so any error in the gap shows in them, and a laser of 2.33 eV that is near the real gap, or above it, gives other strengths, by resonance.", "Polar modes are given at their transverse frequencies, with only the Raman area that is scattered within about 15 cm⁻¹ of those. Their longitudinal and oblique waves scatter at other frequencies, up to 272 cm⁻¹, and are left out of the lines, the total and the shares."]}, "run_times": {"this_property": ["r²SCAN DFPT Γ-point phonons, permittivity and Born charges with their ground state (9 atoms, 75 k-points, further k-points of its own for the field's response): 2.5 min on 4 vCPUs (Intel Xeon Platinum 8124M).", "r²SCAN DFPT Raman tensors and χ⁽²⁾ with their ground state (9 atoms, 4×4×4 k-mesh, 7×7×7 k-mesh for the density and further k-points of its own for the field's response): 11 min on 16 vCPUs (Intel Xeon).", "Together these used 3.0 vCPU-hours."]}}